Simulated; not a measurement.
{"title": "Selective deposition: TaCl₅ [tantalum pentachloride] on a layer of the inhibitor SiMe₃(NMe₂) [(dimethylamino)trimethylsilane] on bare Ru(0001)", "layer": {"each_molecule_binds_by": "SiMe₃(NMe₂) → SiC₅H₁₄N* + ½ H₂", "molecules_in_the_full_cell": 3, "molecules_per_nm2": 1.9, "note": "The layer is taken as given here, whether or not it would form and last at a process's temperature."}, "notation": "A star marks what is bound to the surface, and an inhibitor's group is written as its formula in square brackets.", "series": [{"series": "Selective deposition: TaCl₅ [tantalum pentachloride] on a layer of SiMe₃(NMe₂) [(dimethylamino)trimethylsilane] on each surface", "what_changes": "the surface"}, {"series": "Selective deposition: each precursor on a layer of SiMe₃(NMe₂) [(dimethylamino)trimethylsilane] on bare Ru(0001)", "what_changes": "the precursor"}, {"series": "Selective deposition: TaCl₅ [tantalum pentachloride] on a layer of each inhibitor on bare Ru(0001)", "what_changes": "the inhibitor"}], "method": {"slab": "The slab was cut from the bulk crystal, with 4 atomic layers. The lowest 2 are held at the bulk's places. Its pattern was then repeated in a wider cell. Learned potentials proposed the layer's packing. For this record DFT relaxed all but the 50 held atoms of the slab's 163 (Ru₁₀₀Si₃C₁₅H₄₂N₃), in a periodic cell of 13.49 by 13.49 Å at 120° (1.57 nm²) that is 27.5 Å high. Those atoms and that height are the full layer's.", "dft": "Plane-wave PAW DFT, with a cutoff of 510 eV (around which the plane waves fade out), a 2×2 mesh of k-points shifted from Γ by 0.5 and 0.5 of a step, Gaussian smearing of 0.2 eV and a dipole correction. Each gas is one molecule in a box, at the same cutoff. Structures were converged on r²SCAN+rVV10's own forces, to 0.05 eV/Å, or at worst 0.1, unless a doubt says otherwise, by our optimiser, in which a learned potential only chooses the next point. Each energy is then a single point with a search for lower electronic states, magnetic ones included. The values in optB88-vdW and rev-vdW-DF2 are such single points on r²SCAN+rVV10's structures, and not those methods' own minima or saddles.", "search": "The structures were proposed by the potential PET-MAD (PET-MAD-S 1.6, learned from r²SCAN without spin), with D3(BJ) added. For binding, the whole precursor was dropped on the layer from up to 32 starts, and the lowest were briefly annealed with the layer. A reaction's own start counts as bound too, unless the potential's way in to it has a hump that would hinder it. A lower start behind such a hump is noted, or listed as a reaction if it binds by over 1.8 eV. Each search's energies count from the lowest, in DFT, of a few forms of the layer alone, among them any lower one that it had itself made. These reactions were searched, unless a note says otherwise: the sort that is fastest on the clean face and up to two others, at the roomiest places that the layer leaves, and the likeliest of a few sorts of attack on the inhibitor. For each, the precursor was lowered into the layer from up to 32 starts, held with its bonds half made, and annealed. The lowest structures were climbed to saddles, or scanned along those bonds. Where the top was low, the precursor was also drawn back out by stages, to look for a higher point on its way in. DFT then converged the best path's top and its products, but didn't follow the path between them. A saddle has a negative curvature in DFT along the reacting bonds, and may have soft unstable motions besides. Where none was reached, the top is a structure that springs held, without the springs' energy, which can lie above or below the true saddle. Where the way in has a top too, the values are for the one whose free energy at 500 K is estimated to be higher, and each rate takes whichever is higher by its own method and temperature. A second learned potential also annealed some of the best structures, and its structure is used where DFT found that clearly lower. A lower pose or path, or another reaction altogether, may exist.", "states": "All of these are r²SCAN+rVV10's, unless a key names another method. An atom's number is its place in the cell, and a bonded neighbour is any atom within about 1.3 times the sum of the covalent radii, which at a saddle can be a mere contact. Energies count from the surface before the step, with any arriving gas far away. The dipole is the whole cell's, and is positive where its positive end is on top. The room above a site is the mean distance to the inhibitors' nearest heavy atom from points 1.5, 3 and 4.5 Å above it, each counted up to 6 Å. Positions are those of the precursor and the atoms that hold it, with the vacuum along +z.", "rates": "Rates are by transition-state theory, from each named method's energies on r²SCAN+rVV10's structures, with a value for each temperature. The spread is the range of the methods' logarithms. rev-vdW-DF2 and optB88-vdW are close kin, so their agreement shows little. Gases are ideal, with their translation, rigid rotation, symmetry number and spin. Vibrations from the clean face are r²SCAN+rVV10's harmonic ones for the same sort of state without the inhibitor, so they leave out any entropy that crowding takes. Estimated vibrations come from a rule of ours, which turns a gas's rigid motions into soft vibrations and is fitted to calculated ones, so their prefactors are only typical ones. On 919 calculated states, most of them outside that fit, it misses the free energy's thermal part by 12% on average (about 13-fold in a rate at 280 °C), and by far more with bulky ligands, so it's shifted to match a like calculated state where there is one. Every site is taken to cover 0.2 nm², to match the calculated one, to ignore its neighbours and to trap each molecule that strikes it while it's empty. Desorption follows from that by detailed balance. “At once” marks a constant over kT/h, about 10¹³ s⁻¹, where this theory fails and no spread is given. A reaction's rate is how fast an unreacted site is converted for good, if that were its only reaction. A product can fall back until its by-product leaves, or until a further step uses it up, which is assumed to take a second. Only the time that a site spends unreacted is counted, unless a reaction's note says otherwise, so a rate can exceed that step's. The rate includes the wait for a molecule, so it can't exceed the collisions, and methods that all reach that limit may still differ on the barrier. Tunnelling, other conformers and a weakly bound molecule's free gliding are left out, so the spread isn't the whole error. These are single steps on an ideal face, and not rates of growth."}, "known_errors": ["This method's transition states missed our check against measurements: r²SCAN+rVV10 put 18 of 19, mostly of small molecules on silicon and metals, lower against the gas than experiments do, and was off by 0.38 eV on average (76% of their mean size, or 3.7 decades in a rate at 250 °C), and rev-vdW-DF2 by 0.30 eV (59%). A second check judged r²SCAN+rVV10's mean errors by pass marks that we fixed beforehand. Its measurements are mostly of small molecules, and its desorptions mostly of weakly bound ones, near 200 K. The 55 free-energy barriers to desorption from metals were 22% off, mostly too high, which passes, but is no better than guessing one value for all (rev-vdW-DF2 was 30% off, mostly too low, and misses). Without Au and Ag r²SCAN+rVV10's error is 32%, which would miss. The 31 on bare oxides and graphite were 18% off, which passes (rev-vdW-DF2 was 29% off, and misses). The 20 prefactors of desorption were 1.5 decades off, mostly too high, which only just passes, but is no better than guessing one value for all. The 16 free-energy barriers to a first reaction on metals were 26% off, mostly too low, which misses (rev-vdW-DF2 was 26% off, mostly too low, and misses). The 14 free-energy barriers to a layer's decomposition on metals were 51% off, mostly too high, which misses, and is no better than guessing one value for all (rev-vdW-DF2 was 50% off, and misses). The worst was four times too high, in a perfect layer that left its fragments no free site, and 3 more layers gave no value. The 10 chances that a precursor reacts at a collision were 4.2 decades off, too high in 8, which misses, and is no better than guessing one value for all (rev-vdW-DF2 was 4.0 decades off, too high in 8, and misses). About half of those references are our estimates from the dose that saturates a face, whereas the calculation is for its best site. The 12 chances that H₂ or CH₄ reacts at a collision with a metal were 1.6 decades off, too high in 12, which passes (rev-vdW-DF2 was 1.0 decades off, too high in 10, and passes). The 43 full layers' densities were 27% off, which misses. On metals the outcome was right for 42 of 43 molecules that react on heating, and 18 of 27 that leave whole, which misses. Another 5 of its slowest cases hadn't ended. No rate was checked for a precursor of Mo, Ru or Hf, on a native oxide, or for any precursor on a layer.", "The layer is one packing in a small periodic cell, on an ideal slab, and a missing molecule repeats in every cell. A real layer has a range of gaps, and boundaries and dirt, and can spread aside to make room. A co-reactant can also change it, as by hydrolysing a silane's remaining ligands. So these numbers don't say whether a real film grows. No barrier in a layer has been checked against a measurement.", "Forty cases on layers were searched again, from another seed and with twice the effort. In r²SCAN+rVV10, 76 bound states moved by 0.06 eV on average (5% of the binding), and three were lower by 0.2 to 0.9 eV. 126 reactions' tops moved by 0.15 eV (13% of their mean distance from the gas's level): 12 were lower by 0.2 to 1.3 eV, and 14 higher by 0.2 to 1.0. So the fastest rate at 250 °C moved over a hundredfold on 17 of 75 faces. Both searches share their potentials and their rules for sites, and can miss the same path.", "Outside the rates, energies are electronic ones, extrapolated to no smearing, with no zero-point, thermal or entropy terms and no spin–orbit coupling. They hold for this slab and coverage, and the slab's size wasn't varied for this case.", "These are calculated steps on ideal slabs, and no forecast of whether or where a film grows, even where the methods agree. A rule that we built on such steps called 22 of 50 published cases of selective deposition rightly (44%), where always saying “no selectivity” gets 25."], "on_the_layer_with_one_molecule_missing": {"the_layer_alone": {"room_above_the_roomiest_site_Å": 5.8, "work_function_eV": 3.49, "dipole_e_Å": 1.47}, "binding": {"value": {"quantity": "adsorption energy of the whole precursor, which is negative where it binds", "eV": {"r²SCAN+rVV10": -4.31, "optB88-vdW": -3.67, "rev-vdW-DF2": -3.7}, "agreement": "The slab's 3 methods with dispersion agree on the sign, and span 0.64 eV, or 15% of r²SCAN+rVV10's value."}, "held_by": "bonding of its Ta to the face's Ru and bonding of its Cl to the face's Ru", "shortest_distances_Å": {"its Cl to the face's Ru": 2.44, "its Ta to the face's Ru": 2.47}, "height_of_its_Ta_above_the_undisturbed_layer's_highest_heavy_atom_Å": -2.4, "bader_charge_of_the_bound_molecule_e": -0.95}, "reactions": [{"sort": "scission of its Ta–Cl bond", "equation": "TaCl₅ → TaCl₄* + Cl*", "outcome": "DFT converged a saddle. On the way in between the inhibitors, the potential found no hump that lay above both its own top of the reaction and a level 1.1 eV under the gas.", "doubts": ["Some of these results are doubtful; see the notes after them."], "values": [{"quantity": "energy of the saddle, from the layer and the gas apart", "eV": {"r²SCAN+rVV10": -4.07, "optB88-vdW": -3.48, "rev-vdW-DF2": -3.48}, "agreement": "The slab's 3 methods with dispersion agree on the sign, and span 0.59 eV, or 14% of r²SCAN+rVV10's value."}, {"quantity": "barrier, from the bound precursor to the saddle", "eV": {"r²SCAN+rVV10": 0.24, "optB88-vdW": 0.19, "rev-vdW-DF2": 0.22}, "agreement": "The slab's 3 methods with dispersion span 0.05 eV, or 21% of r²SCAN+rVV10's value."}, {"quantity": "that top less the same reaction's on the clean face, each from its own reactants apart, in its own cell and at its own best site, which needn't be the same one", "eV": {"r²SCAN+rVV10": -0.12, "optB88-vdW": -0.26, "rev-vdW-DF2": -0.14}, "agreement": "The slab's 3 methods with dispersion agree on the sign, and span 0.14 eV, or 117% of r²SCAN+rVV10's value."}, {"quantity": "reaction energy with all the products on the surface, from the layer and the gas apart", "eV": {"r²SCAN+rVV10": -4.41, "optB88-vdW": -3.8, "rev-vdW-DF2": -3.69}, "agreement": "The slab's 3 methods with dispersion agree on the sign, and span 0.72 eV, or 16% of r²SCAN+rVV10's value."}], "states": [{"state": "the reaction's top", "energy_eV": -4.07, "lengths_Å": {"Ta143–Cl146": 2.98, "Cl146–Ru92": 2.48}, "height_of_its_Ta_above_the_undisturbed_layer's_highest_heavy_atom_Å": -2.4, "bonded_neighbours_Å": {"Ru92": "Cl146 2.48, 9 Ru at 2.57 to 2.75", "Ta143": "Cl144 2.38, Cl145 2.40, Cl148 2.43, Cl147 2.53, Cl146 2.98, Ru87 2.43, Ru86 2.90, Ru91 2.99", "Cl146": "Ru92 2.48, Ru88 2.51, Ta143 2.98"}, "bader_charges_e": {"Ru92": 0.1, "Ta143": 1.99, "Cl146": -0.56}, "work_function_eV": 3.98, "dipole_e_Å": 1.01}, {"state": "the products on the surface", "energy_eV": -4.41, "lengths_Å": {"Ta143–Cl146": 4.89, "Cl146–Ru92": 3.65}, "height_of_its_Ta_above_the_undisturbed_layer's_highest_heavy_atom_Å": -2.4, "bonded_neighbours_Å": {"Ru92": "9 Ru at 2.54 to 2.70", "Ta143": "Cl144 2.33, Cl147 2.44, Cl148 2.44, Cl145 2.48, Ru87 2.36, Ru86 2.88, Ru91 3.09, Ru82 3.35", "Cl146": "Ru88 2.48, Ru93 2.50, Ru89 2.52"}, "bader_charges_e": {"Ru92": 0.0, "Ta143": 1.92, "Cl146": -0.53}, "work_function_eV": 3.83, "dipole_e_Å": 1.12}], "positions_Å": {"the reaction's top": "Ru82 8.09 3.09 12.35; Ru86 9.51 5.45 12.40; Ru88 4.06 5.45 12.33; Ru91 8.09 7.83 12.41; Ru92 5.35 7.78 12.31; Ta143 7.57 5.79 14.53; Cl144 6.76 5.58 16.76; Cl145 9.95 5.64 14.80; Cl146 4.72 6.66 14.43; Cl147 7.75 3.27 14.77; Cl148 7.88 8.18 14.84"}, "notes_on_the_results": {"doubts": ["Its saddle wasn't followed down to the reactants and the products."]}}], "not_searched": ["No further reaction was searched, since in the learned potential the precursor reacts freely with the face itself."], "note_on_the_rates": "The bound precursor hardly leaves at these temperatures, so its metal is taken up however slowly it then reacts.", "rates": {"celsius": [250, 400, 550], "gas_pressure_Pa": 10, "log10_collisions_with_a_site_per_second": [4.1, 4.0, 4.0], "the_whole_molecule": {"vibrations": "estimated", "entropy_of_adsorption_J_per_mol_K_at_400_C_and_1_bar": -195, "desorption": {"log10_prefactor_per_second_at_400_C": 18.0, "arrhenius_activation_energy_eV_at_400_C": {"r²SCAN+rVV10": 4.23, "rev-vdW-DF2": 3.62, "optB88-vdW": 3.59}, "log10_rate_constant_per_second": {"r²SCAN+rVV10": [-22.7, -13.6, -7.9], "rev-vdW-DF2": [-16.9, -9.1, -4.2], "optB88-vdW": [-16.6, -8.8, -4.0], "spread": [6.1, 4.8, 3.9]}}, "log10_share_of_sites_taken_if_it_did_not_react": {"r²SCAN+rVV10": [0.0, 0.0, 0.0], "rev-vdW-DF2": [0.0, 0.0, 0.0], "optB88-vdW": [0.0, 0.0, 0.0], "spread": [0.0, 0.0, 0.0]}}, "reactions": [{"equation": "TaCl₅ → TaCl₄* + Cl*", "note": "By r²SCAN+rVV10 at 250 °C its product mostly falls back, so its rate rests on the assumed further step, and would be higher if that is quicker, as when its parts move apart on the metal or one of them desorbs.", "vibrations": "from the clean face and estimated", "over_its_transition_state_from_the_bound_molecule": {"log10_prefactor_per_second_at_400_C": 13.2, "arrhenius_activation_energy_eV_at_400_C": {"r²SCAN+rVV10": 0.3, "rev-vdW-DF2": 0.28, "optB88-vdW": 0.25}, "log10_rate_constant_per_second": {"r²SCAN+rVV10": [10.4, 11.0, 11.4], "rev-vdW-DF2": [10.5, 11.1, 11.5], "optB88-vdW": [10.8, 11.4, 11.7], "spread": [0.4, 0.4, 0.3]}}, "log10_reverse_rate_constant_per_second": {"r²SCAN+rVV10": [9.4, 10.1, 10.6], "rev-vdW-DF2": [10.8, 11.2, 11.5], "optB88-vdW": [9.6, 10.3, 10.7], "spread": [1.4, 1.1, 0.9]}, "log10_rate_of_first_reaching_its_product_per_site_per_second": {"r²SCAN+rVV10": [4.1, 4.0, 4.0], "rev-vdW-DF2": [4.1, 4.0, 4.0], "optB88-vdW": [4.1, 4.0, 4.0], "spread": [0.0, 0.0, 0.0]}, "log10_rate_per_site_per_second": {"r²SCAN+rVV10": [1.0, 0.9, 0.8], "rev-vdW-DF2": [-0.2, -0.1, 0.1], "optB88-vdW": [1.2, 1.1, 1.0], "spread": [1.4, 1.2, 0.9]}}]}}, "run_times": ["annealing of the layer with the learned potential PET-MAD and D3(BJ), 2 runs (142 to 163 atoms): 579 to 764 s each on 16 vCPUs (Intel Xeon).", "search for the precursor's poses on the layer with the learned potential PET-MAD and D3(BJ), 2 runs (148 to 169 atoms): 470 to 708 s each on 16 vCPUs (AMD EPYC, Intel Xeon).", "search for the precursor's reaction in the layer with the learned potential PET-MAD and D3(BJ), 3 runs (148 to 169 atoms): 2,779 to 4,222 s each on 16 vCPUs (AMD EPYC, Intel Xeon).", "r²SCAN+rVV10 relaxation of a molecule in the DFT code, with the learned potential PET-MAD choosing the steps (6 atoms): 21 s on 8 vCPUs (AMD EPYC).", "r²SCAN+rVV10 single point of a molecule in the DFT code, with a search for lower electronic states (6 atoms): 31 s on 8 vCPUs (AMD EPYC).", "r²SCAN+rVV10 relaxation, with the learned potential PET-MAD choosing the steps, 18 runs (142 to 169 atoms): 102 to 787 s each on 16 vCPUs (AMD EPYC, Intel Xeon).", "anneals by molecular dynamics, and relaxations with a learned potential, and not DFT, 6 runs (148 to 169 atoms): 136 to 169 s each on one shared H100.", "r²SCAN+rVV10 single point, with a search for lower electronic states, 14 runs (142 to 169 atoms): 1,611 to 5,038 s each on 16 vCPUs (AMD EPYC, Intel Xeon).", "r²SCAN+rVV10 relaxation, with the learned potential PET-MAD choosing the steps, 2 runs (169 atoms): 629 to 2,813 s each on 32 vCPUs (AMD EPYC, Intel Xeon).", "r²SCAN+rVV10 single point, with a search for lower electronic states, 4 runs (169 atoms): 603 to 2,205 s each on 32 vCPUs (AMD EPYC, Intel Xeon).", "r²SCAN+rVV10 held relaxation, with the learned potential PET-MAD choosing the steps, 2 runs (169 atoms): 262 to 334 s each on 16 vCPUs (AMD EPYC).", "r²SCAN+rVV10 held relaxation, with the learned potential PET-MAD choosing the steps (169 atoms): 2,809 s on 32 vCPUs (Intel Xeon).", "r²SCAN+rVV10 search for a saddle in the DFT code, with the learned potential PET-MAD choosing the steps, 5 runs (148 to 169 atoms): 416 to 1,366 s each on 16 vCPUs (AMD EPYC).", "r²SCAN+rVV10 search for a saddle in the DFT code, with the learned potential PET-MAD choosing the steps (169 atoms): 2,300 s on 32 vCPUs (AMD EPYC).", "rev-vdW-DF2 single point, with a search for lower electronic states, 9 runs (142 to 169 atoms): 593 to 3,267 s each on 16 vCPUs (AMD EPYC, Intel Xeon).", "optB88-vdW single point, with a search for lower electronic states, 9 runs (142 to 169 atoms): 532 to 4,304 s each on 16 vCPUs (AMD EPYC, Intel Xeon).", "rev-vdW-DF2 single point of a molecule in the DFT code, with a search for lower electronic states (6 atoms): 30 s on 8 vCPUs (Intel Xeon).", "optB88-vdW single point of a molecule in the DFT code, with a search for lower electronic states (6 atoms): 28 s on 8 vCPUs (Intel Xeon).", "rev-vdW-DF2 single point, with a search for lower electronic states, 4 runs (169 atoms): 314 to 522 s each on 32 vCPUs (AMD EPYC, Intel Xeon).", "optB88-vdW single point, with a search for lower electronic states, 4 runs (169 atoms): 393 to 817 s each on 32 vCPUs (AMD EPYC, Intel Xeon)."]}